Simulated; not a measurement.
{"formula": "NaLi2CeSb2", "space_group": "P-3m1", "property": "magnetic ground state among collinear orders", "method": {"name": "r²SCAN", "program": "dft", "known_error": "On compounds of Ce, Yb and the actinides in our tests, it told rightly whether a magnet has a net moment or is an antiferromagnet in 29 of 41, and gave moments to 30 of 43 that have no magnetic order. Its competing phases and elements may have used any of our builds. Put on one zero, their energies agreed within 0.13 meV per atom in nine of ten, but about one magnetic run in fifty ended in another state."}, "notes": ["The moments are spins alone, and a site's is that within a sphere whose radius is about 0.4 of its atom's shortest bond.", "The values with spin–orbit coupling rest on a further run, with no atom moved and the spins started along c. All the others leave it out. A small change in Ce's spin doesn't show that the coupling matters little.", "r²SCAN leaves the 4f electron of trivalent Ce at the Fermi level, which can make an insulator a metal. A partly filled 4f shell has several states in r²SCAN, and a calculation can end in one that is up to 0.1 eV per atom above the lowest.", "In our tests on intermetallic compounds and pnictides of trivalent Ce, HSE06 narrowed the gap in over a third, and widened it in most others. So the gap in r²SCAN can be too wide as well as too narrow.", "With spin–orbit coupling a gap in r²SCAN is usually too narrow, so it needn't be nearer the real one than the gap without.", "The nearest spins form triangles, whose three spins can't all be opposed. So a non-collinear order, which this search leaves out, may be lower.", "The moment on Ce is the spin alone, without the orbital moment, which opposes the spin and is usually larger."], "caution": "Some of these results are doubtful; see the notes after them.", "values": {"magnetic_order": "antiferromagnetic", "kind_of_order_is_decided_in_this_method": true, "net_moment_μB_per_formula_unit": 0.0, "site_moments_μB": {"Ce": [1.07, -1.07]}, "with_spin_orbit": {"sizes_of_spin_moments_μB": {"Ce": 1.05}}, "without_it_on_the_same_k_points": {"sizes_of_spin_moments_μB": {"Ce": 1.07}}, "list_of_orders": [{"order": "the ground state's order (spins opposed in 2/3 of the Ce–Ce pairs at 4.71 Å and none at 7.58 Å)", "energy_meV_per_magnetic_atom": -2.5}, {"order": "spins opposed in 2/3 of the Ce–Ce pairs at 4.71 Å and all at 7.58 Å", "energy_meV_per_magnetic_atom": -2.3}, {"order": "spins opposed in none of the Ce–Ce pairs at 4.71 Å and all at 7.58 Å", "energy_meV_per_magnetic_atom": -1.1}, {"order": "parallel spins", "energy_meV_per_magnetic_atom": 0}]}, "structure": {"cell": {"a": 4.71, "c": 7.582}, "sites": [["Na", "1a", 0, 0, 0], ["Li", "2d", "1/3", "2/3", 0.1568], ["Ce", "1b", 0, 0, 0.5], ["Sb", "2d", "1/3", "2/3", 0.7479]], "relaxed_in": "r²SCAN", "starting_structure": "a calculated one, made by putting other elements into a structure from the Materials Project or the Crystallography Open Database and relaxing it with the learned potential PET-OMat"}, "ground_state": {"method": "r²SCAN", "program": "dft", "energy_above_hull_meV_per_atom": 0}, "notes_on_the_results": {"notes": ["By their coarse meshes of k-points, the list's energies can be several meV off.", "Spins are opposed in 2/3 of the Ce–Ce pairs at 4.71 Å. The spins form alternating (100) layers, 4.1 Å apart.", "This is the lowest state found from five collinear starts. The list's distances and energies, per Ce, are from rougher runs with fewer k-points, on the structure relaxed from parallel spins. With the full k-points, and relaxed only where that promised a gain, this state lies 2.6 meV per Ce below parallel spins. Relaxing this order promised next to no gain, so its structure is the one to which the parallel start relaxed. The list leaves out the state without moments, which lies at +647."]}}